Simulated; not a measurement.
{"material": "Ba₀.₅Sr₀.₅Hf₀.₅Sn₀.₅O₃/SrZrO₃ on SrZrO₃(001)", "family": "junctions of perovskite oxides", "design": {"substrate": "SrZrO3", "face": "001", "first": "Ba0.5Sr0.5Hf0.5Sn0.5O3", "second": "SrZrO3"}, "junction": "Ba₀.₅Sr₀.₅Hf₀.₅Sn₀.₅O₃/SrZrO₃ on SrZrO₃(001)", "structure": "perovskite", "substrate": "SrZrO₃", "face": "(001)", "method": {"program": "dft", "version": "0.2.0 for most permittivities and relaxations of superlattices", "settings": "PAW at 520 eV. Each layer is relaxed in r²SCAN as a strained bulk crystal. Its band edges are those of a dielectric-dependent hybrid, which is PBE0 with its share of exact exchange set once to the inverse of the layer's electronic permittivity in r²SCAN. r²SCAN adds the shifts from a finer k-mesh and from spin–orbit coupling. The potentials at the atoms of an r²SCAN superlattice line up the two layers, whose middles are held while the interfaces relax, and the barriers are the mean of its two interfaces'."}, "check_against_measurements": {"summary": "The barrier for holes was compared with five measured junctions (Schafranek et al., 2011; Treske et al., 2015; Baniecki et al., 2017; Kim et al., 2019; Hoffmann et al., 2026), which are too few for a verdict. Two of the five are photoemission values that their authors think 0.3 and 0.4 eV too small, and two more junctions were left out since laboratories disagree. Its mean error was 0.58 eV in a value, more than the measured values' mean size of 0.34 eV, and 0.43 eV in a change between two junctions, which beats predicting no change (0.73 eV) only through one of the five. Two barriers calculated as 1.1 eV were measured as 0.16 and 0.30 eV, and one calculated as −0.54 eV as 0.15 eV. HSE06, which hadn't been chosen beforehand, did better on the same five, with 0.37 eV in a value and 0.16 eV in a change. The barrier for electrons did worse than predicting no change, with a mean error of 1.2 eV on six junctions, whose values were derived from valence offsets and gaps, or from tunnelling fits that their authors call underestimates (Kim et al., 2017 and 2019; Cho et al., 2021). Alloys and the gaps are unchecked.", "properties": {"barrier for holes": {"bar": "missed, with too few cases, an error in a change of 0.43 eV, against a bar of 0.35 and 0.73 for predicting no change, and an error in a value of 0.58 eV, against a bar of 0.17", "least_change_taken_as_resolved": "0.75 eV"}}, "failed": {"barrier for electrons": "an error in a change of 0.83 eV, against a bar of 0.13 and 0.27 for predicting no change"}}, "warnings": "An alloy is one small ordered cell, the interfaces are undoped, and the atoms don't vibrate. Whether a layer could be grown, or would relax its strain, separate or take another structure, is untested. Each bulk layer keeps a centre of inversion, so a ferroelectric is calculated unpolarised. The superlattice's free planes can polarise. In five junctions with a titanate, barring their moves in the plane changed the r²SCAN line-up by up to 0.05 eV. Relaxed in the DFT code's r²SCAN, eleven alloys' lattice constants lay from 0.1% below to 0.8% above the interpolated ones, so an alloy's strains can be out by that much. Two B cations in equal amounts are in rock-salt order, whose gap may be far from a random alloy's. The layers share an AO plane at one interface and a BO₂ plane at the other, and the barriers are the mean of the two. Those planes leave no charge even where the cations' valences differ, so any electron gas is left out.", "definitions": "The barrier for electrons is the second layer's conduction edge less the first's, and that for holes is the first's valence edge less the second's. Of the four methods, the last is the result, and the only one that the check against measurements speaks of. The substrate only sets the lattice in the plane. Strain is positive under tension, against a lattice that in an alloy is interpolated linearly between calculated ones.", "barriers_from_the_first_layer_into_the_second_eV": {"r²SCAN": {"electrons": -0.695, "holes": 0.029}, "HSE06": {"electrons": -0.597, "holes": -0.011}, "dielectric-dependent hybrid": {"electrons": -0.615, "holes": -0.065}, "that hybrid with spin–orbit coupling": {"electrons": -0.625, "holes": -0.065}}, "calculated_alignment": "between straddling and staggered, as one barrier is under 0.1 eV", "layers": [{"material": "Ba₀.₅Sr₀.₅Hf₀.₅Sn₀.₅O₃", "is_an_ordered_model_of_an_alloy": true, "strains_along_the_cell_vectors_in_the_plane_percent": [-0.02, -0.02], "principal_strains_in_the_plane_percent": [-0.02, -0.02], "strain_along_the_growth_percent": 0.03, "mean_bonds_A": {"Hf–O": 2.072, "Sn–O": 2.06}, "mean_B_O_B_angles_degrees": {"in the plane": 170.5, "across the plane": 166.3}, "electronic_permittivity_r2scan": 4.07, "share_of_exact_exchange": 0.246, "orbitals_of_the_edges_r2scan": {"valence": {"O 2p": 0.996}, "conduction": {"O 2s": 0.28, "O 2p": 0.123, "Hf 5s": 0.006, "Hf 6s": 0.103, "Sn 5s": 0.252, "Ba 5s": 0.012, "Ba 6s": 0.11, "Sr 4s": 0.007, "Sr 5s": 0.106}}, "gap_eV": {"r²SCAN": 4.949, "HSE06": 5.91, "dielectric-dependent hybrid": 6.611, "that hybrid with spin–orbit coupling": 6.615}, "structure_before_relaxing_A": {"symbols": ["O", "O", "O", "O", "O", "O", "O", "O", "O", "O", "O", "O", "Hf", "Sn", "Sn", "Hf", "Ba", "Sr", "Ba", "Sr"], "cell": [[5.812, 0.0, 0.0], [0.0, 5.812, 0.0], [0.0, 0.0, 8.221849]], "positions": [[1.3077, 1.5983, -0.205542], [4.2137, 1.3077, 0.205542], [1.5983, 4.5043, -0.205542], [4.5043, 4.2137, 0.205542], [0.290606, 0.0, 2.055462], [2.615394, 2.906, 2.055462], [1.3077, 1.5983, 4.316466], [4.2137, 1.3077, 3.905383], [1.5983, 4.5043, 4.316466], [4.5043, 4.2137, 3.905383], [-0.290606, 0.0, 6.166386], [3.196606, 2.906, 6.166386], [0.0, 0.0, 0.0], [2.906, 2.906, 0.0], [0.0, 0.0, 4.110924], [2.906, 2.906, 4.110924], [2.906, 0.0, 2.055462], [0.0, 2.906, 2.055462], [2.906, 0.0, 6.166386], [0.0, 2.906, 6.166386]]}, "structure_after_relaxing_A": {"symbols": ["O", "O", "O", "O", "O", "O", "O", "O", "O", "O", "O", "O", "Hf", "Sn", "Sn", "Hf", "Ba", "Sr", "Ba", "Sr"], "cell": [[5.812, 0.0, 0.0], [0.0, 5.812, 0.0], [0.000364, 0.000569, 8.223408]], "positions": [[1.366581, 1.549022, 7.986245], [4.305082, 1.407568, -0.000219], [1.507283, 4.405001, 8.223627], [4.445783, 4.263547, 0.237164], [0.139, 0.203265, 2.061511], [2.701663, 2.768427, 2.050177], [1.356466, 1.541286, 4.348885], [4.312422, 1.398122, 4.109431], [1.499942, 4.414447, 4.113978], [4.455898, 4.271283, 3.874524], [5.673365, -0.202696, 6.161897], [3.110701, 3.044142, 6.173231], [0.0, -0.0, -0.0], [2.906, 2.906, -0.0], [0.000182, 0.000285, 4.111704], [2.906182, 2.906285, 4.111704], [2.925246, -0.019046, 2.055529], [0.029247, 2.876515, 2.055655], [2.887118, 0.019615, 6.16788], [-0.028883, 2.936054, 6.167754]]}}, {"material": "SrZrO₃", "is_an_ordered_model_of_an_alloy": false, "strains_along_the_cell_vectors_in_the_plane_percent": [0.0, 0.0], "principal_strains_in_the_plane_percent": [0.0, 0.0], "strain_along_the_growth_percent": -0.1, "mean_bonds_A": {"Zr–O": 2.1}, "mean_B_O_B_angles_degrees": {"in the plane": 156.2, "across the plane": 155.5}, "electronic_permittivity_r2scan": 4.25, "share_of_exact_exchange": 0.236, "orbitals_of_the_edges_r2scan": {"valence": {"O 2p": 0.979, "Sr 5s": 0.009}, "conduction": {"O 2p": 0.024, "Zr 4d": 0.976}}, "gap_eV": {"r²SCAN": 4.283, "HSE06": 5.302, "dielectric-dependent hybrid": 5.932, "that hybrid with spin–orbit coupling": 5.925}, "structure_before_relaxing_A": {"symbols": ["O", "O", "O", "O", "O", "O", "O", "O", "O", "O", "O", "O", "Zr", "Zr", "Zr", "Zr", "Sr", "Sr", "Sr", "Sr"], "cell": [[5.812, 0.0, 0.0], [0.0, 5.812, 0.0], [0.0, 0.0, 8.22]], "positions": [[1.3077, 1.5983, -0.205485], [4.2137, 1.3077, 0.205485], [1.5983, 4.5043, -0.205485], [4.5043, 4.2137, 0.205485], [0.290621, 0.0, 2.055], [2.615379, 2.906, 2.055], [1.3077, 1.5983, 4.315485], [4.2137, 1.3077, 3.904515], [1.5983, 4.5043, 4.315485], [4.5043, 4.2137, 3.904515], [-0.290621, 0.0, 6.165], [3.196621, 2.906, 6.165], [0.0, 0.0, 0.0], [2.906, 2.906, 0.0], [0.0, 0.0, 4.11], [2.906, 2.906, 4.11], [2.906, 0.0, 2.055], [0.0, 2.906, 2.055], [2.906, 0.0, 6.165], [0.0, 2.906, 6.165]]}, "structure_after_relaxing_A": {"symbols": ["O", "O", "O", "O", "O", "O", "O", "O", "O", "O", "O", "O", "Zr", "Zr", "Zr", "Zr", "Sr", "Sr", "Sr", "Sr"], "cell": [[5.812, 0.0, 0.0], [0.0, 5.812, 0.0], [0.0, 0.0, 8.211578]], "positions": [[1.249176, 1.657868, 7.889033], [4.155176, 1.248132, 0.322545], [1.656824, 4.563868, 7.889033], [4.562824, 4.154132, 0.322545], [0.433001, 0.10454, 2.052894], [2.472999, 3.01054, 2.052894], [1.249176, 1.657868, 4.428333], [4.155176, 1.248132, 3.783244], [1.656824, 4.563868, 4.428333], [4.562824, 4.154132, 3.783244], [5.378999, -0.10454, 6.158683], [3.339001, 2.80146, 6.158683], [0.0, 0.0, 0.0], [2.906, 2.906, 0.0], [0.0, 0.0, 4.105789], [2.906, 2.906, 4.105789], [2.941757, -0.168638, 2.052894], [-0.035757, 2.737362, 2.052894], [2.870243, 0.168638, 6.158683], [0.035757, 3.074638, 6.158683]]}}], "superlattice": {"thicknesses_A": {"Ba₀.₅Sr₀.₅Hf₀.₅Sn₀.₅O₃": 22.6, "SrZrO₃": 26.7}, "atoms_held": [1, 3, 6, 8, 11, 14, 17, 20, 23, 26, 29, 31, 34, 36, 39, 42, 45, 48, 51, 53, 56, 59, 63, 66, 70, 73, 76, 79, 82, 85, 89, 92, 95, 98, 102, 105, 108, 111, 115, 118], "structure_before_relaxing_A": {"symbols": ["O", "O", "O", "O", "O", "O", "O", "O", "O", "O", "O", "O", "O", "O", "O", "O", "O", "O", "O", "O", "O", "O", "O", "O", "O", "O", "O", "O", "O", "O", "O", "O", "O", "Hf", "Hf", "Hf", "Sn", "Sn", "Sn", "Sn", "Sn", "Hf", "Hf", "Hf", "Ba", "Ba", "Ba", "Sr", "Sr", "Sr", "Ba", "Ba", "Sr", "Sr", "Sr", "O", "O", "O", "O", "O", "O", "O", "O", "O", "O", "O", "O", "O", "O", "O", "O", "O", "O", "O", "O", "O", "O", "O", "O", "O", "O", "O", "O", "O", "O", "O", "O", "O", "O", "O", "O", "O", "O", "O", "Zr", "Zr", "Zr", "Zr", "Zr", "Zr", "Zr", "Zr", "Zr", "Zr", "Zr", "Zr", "Zr", "Sr", "Sr", "Sr", "Sr", "Sr", "Sr", "Sr", "Sr", "Sr", "Sr", "Sr", "Sr", "Sr"], "cell": [[5.812, 0.0, 0.0], [0.0, 5.812, 0.0], [0.001001, 0.001565, 49.302]], "positions": [[1.367218, 1.550018, 49.064837], [1.366581, 1.549022, 7.986245], [1.366945, 1.549591, 16.209653], [4.305446, 1.408137, 8.223189], [4.30581, 1.408706, 16.446597], [1.506919, 4.404432, 0.000219], [1.507283, 4.405001, 8.223627], [1.507647, 4.40557, 16.447035], [4.446147, 4.264116, 8.460572], [4.446511, 4.264685, 16.68398], [0.139, 0.203265, 2.061511], [0.139364, 0.203834, 10.284919], [0.139728, 0.204403, 18.508327], [2.701663, 2.768427, 2.050177], [2.702027, 2.768996, 10.273585], [2.702391, 2.769565, 18.496993], [1.356466, 1.541286, 4.348885], [1.35683, 1.541855, 12.572293], [1.357194, 1.542424, 20.795701], [4.312422, 1.398122, 4.109431], [4.312786, 1.398691, 12.332839], [4.31315, 1.39926, 20.556247], [1.499942, 4.414447, 4.113978], [1.500306, 4.415016, 12.337386], [1.50067, 4.415585, 20.560794], [4.455898, 4.271283, 3.874524], [4.456262, 4.271852, 12.097932], [4.456626, 4.272421, 20.32134], [5.673365, 5.609304, 6.161897], [5.673729, 5.609873, 14.385305], [3.110701, 3.044142, 6.173231], [3.111065, 3.044711, 14.396639], [3.111429, 3.04528, 22.620047], [-0.0, -0.0, -0.0], [0.000364, 0.000569, 8.223408], [0.000728, 0.001138, 16.446816], [2.906364, 2.906569, 8.223408], [2.906728, 2.907138, 16.446816], [0.000182, 0.000285, 4.111704], [0.000546, 0.000854, 12.335112], [0.00091, 0.001423, 20.55852], [2.906182, 2.906285, 4.111704], [2.906546, 2.906854, 12.335112], [2.90691, 2.907423, 20.55852], [2.925246, 5.792954, 2.055529], [2.92561, 5.793523, 10.278937], [2.925974, 5.794092, 18.502345], [0.029247, 2.876515, 2.055655], [0.029611, 2.877084, 10.279063], [0.029975, 2.877653, 18.502471], [2.887118, 0.019615, 6.16788], [2.887482, 0.020184, 14.391288], [5.783117, 2.936054, 6.167754], [5.783481, 2.936623, 14.391162], [5.783845, 2.937192, 22.61457], [1.250177, 1.659433, 24.344722], [1.250177, 1.659433, 32.5563], [1.250177, 1.659433, 40.767878], [4.156177, 1.249697, 24.989812], [4.156177, 1.249697, 33.20139], [4.156177, 1.249697, 41.412968], [4.155176, 1.248132, 0.322545], [1.657825, 4.565433, 24.344722], [1.657825, 4.565433, 32.5563], [1.657825, 4.565433, 40.767878], [4.563825, 4.155697, 24.989812], [4.563825, 4.155697, 33.20139], [4.563825, 4.155697, 41.412968], [4.562824, 4.154132, 0.322545], [0.434002, 0.106105, 26.720161], [0.434002, 0.106105, 34.931739], [0.434002, 0.106105, 43.143317], [2.474, 3.012105, 26.720161], [2.474, 3.012105, 34.931739], [2.474, 3.012105, 43.143317], [1.250177, 1.659433, 29.0956], [1.250177, 1.659433, 37.307178], [1.250177, 1.659433, 45.518756], [4.156177, 1.249697, 28.450511], [4.156177, 1.249697, 36.662089], [4.156177, 1.249697, 44.873667], [1.657825, 4.565433, 29.0956], [1.657825, 4.565433, 37.307178], [1.657825, 4.565433, 45.518756], [4.563825, 4.155697, 28.450511], [4.563825, 4.155697, 36.662089], [4.563825, 4.155697, 44.873667], [5.38, 5.709025, 22.614372], [5.38, 5.709025, 30.82595], [5.38, 5.709025, 39.037528], [5.38, 5.709025, 47.249106], [3.340002, 2.803025, 30.82595], [3.340002, 2.803025, 39.037528], [3.340002, 2.803025, 47.249106], [0.001001, 0.001565, 24.667267], [0.001001, 0.001565, 32.878845], [0.001001, 0.001565, 41.090423], [2.907001, 2.907565, 24.667267], [2.907001, 2.907565, 32.878845], [2.907001, 2.907565, 41.090423], [2.906, 2.906, 0.0], [0.001001, 0.001565, 28.773056], [0.001001, 0.001565, 36.984634], [0.001001, 0.001565, 45.196212], [2.907001, 2.907565, 28.773056], [2.907001, 2.907565, 36.984634], [2.907001, 2.907565, 45.196212], [2.942758, 5.644927, 26.720161], [2.942758, 5.644927, 34.931739], [2.942758, 5.644927, 43.143317], [5.777244, 2.738927, 26.720161], [5.777244, 2.738927, 34.931739], [5.777244, 2.738927, 43.143317], [2.871244, 0.170203, 22.614372], [2.871244, 0.170203, 30.82595], [2.871244, 0.170203, 39.037528], [2.871244, 0.170203, 47.249106], [0.036758, 3.076203, 30.82595], [0.036758, 3.076203, 39.037528], [0.036758, 3.076203, 47.249106]]}, "structure_after_relaxing_A": {"symbols": ["O", "O", "O", "O", "O", "O", "O", "O", "O", "O", "O", "O", "O", "O", "O", "O", "O", "O", "O", "O", "O", "O", "O", "O", "O", "O", "O", "O", "O", "O", "O", "O", "O", "Hf", "Hf", "Hf", "Sn", "Sn", "Sn", "Sn", "Sn", "Hf", "Hf", "Hf", "Ba", "Ba", "Ba", "Sr", "Sr", "Sr", "Ba", "Ba", "Sr", "Sr", "Sr", "O", "O", "O", "O", "O", "O", "O", "O", "O", "O", "O", "O", "O", "O", "O", "O", "O", "O", "O", "O", "O", "O", "O", "O", "O", "O", "O", "O", "O", "O", "O", "O", "O", "O", "O", "O", "O", "O", "O", "Zr", "Zr", "Zr", "Zr", "Zr", "Zr", "Zr", "Zr", "Zr", "Zr", "Zr", "Zr", "Zr", "Sr", "Sr", "Sr", "Sr", "Sr", "Sr", "Sr", "Sr", "Sr", "Sr", "Sr", "Sr", "Sr"], "cell": [[5.812, 0.0, 0.0], [0.0, 5.812, 0.0], [0.001001, 0.001565, 49.302]], "positions": [[1.283027, 1.626069, 49.010395], [1.366581, 1.549022, 7.986245], [1.374838, 1.531591, 16.208683], [4.305446, 1.408137, 8.223189], [4.320175, 1.427008, 16.502853], [1.648072, 4.559043, -0.256814], [1.507283, 4.405001, 8.223627], [1.483417, 4.385511, 16.392718], [4.446147, 4.264116, 8.460572], [4.423924, 4.277849, 16.683459], [0.208718, 0.147154, 2.059054], [0.139364, 0.203834, 10.284919], [0.20752, 0.146245, 18.516076], [2.614126, 2.839451, 2.059633], [2.702027, 2.768996, 10.273585], [2.622642, 2.834118, 18.50232], [1.386089, 1.496738, 4.357812], [1.35683, 1.541855, 12.572293], [1.353438, 1.567497, 20.839921], [4.34623, 1.430725, 4.043891], [4.312786, 1.398691, 12.332839], [4.276646, 1.360883, 20.421189], [1.448933, 4.361425, 4.194612], [1.500306, 4.415016, 12.337386], [1.583398, 4.494693, 20.776942], [4.413595, 4.297066, 3.882181], [4.456262, 4.271852, 12.097932], [4.526112, 4.222284, 20.282797], [5.647045, 5.632614, 6.1636], [5.673729, 5.609873, 14.385305], [3.129542, 3.023468, 6.179916], [3.111065, 3.044711, 14.396639], [3.274906, 2.89641, 22.600857], [-0.00544, 0.016662, -0.024502], [0.000364, 0.000569, 8.223408], [0.004338, -0.012077, 16.450276], [2.906364, 2.906569, 8.223408], [2.894211, 2.908003, 16.451097], [-0.000755, -0.011778, 4.110861], [0.000546, 0.000854, 12.335112], [0.004527, 0.01278, 20.573227], [2.8916, 2.903996, 4.120577], [2.906546, 2.906854, 12.335112], [2.933545, 2.917143, 20.567662], [2.924903, 5.782381, 2.063551], [2.92561, 5.793523, 10.278937], [2.927459, 5.785355, 18.512144], [0.011821, 2.838177, 2.126623], [0.029611, 2.877084, 10.279063], [0.003387, 2.842959, 18.467047], [2.890736, 0.014183, 6.172706], [2.887482, 0.020184, 14.391288], [5.786194, 2.933447, 6.176378], [5.783481, 2.936623, 14.391162], [5.825906, 3.031964, 22.54805], [1.225054, 1.68974, 24.337779], [1.250177, 1.659433, 32.5563], [1.250539, 1.659714, 40.760606], [4.135932, 1.236238, 24.922521], [4.156177, 1.249697, 33.20139], [4.156057, 1.250948, 41.410552], [4.182948, 1.261207, 0.114953], [1.690669, 4.605108, 24.382355], [1.657825, 4.565433, 32.5563], [1.657249, 4.566569, 40.767922], [4.577479, 4.148554, 24.967092], [4.563825, 4.155697, 33.20139], [4.563565, 4.157227, 41.411755], [4.60297, 4.138797, 0.285784], [0.41915, 0.122275, 26.705934], [0.434002, 0.106105, 34.931739], [0.431568, 0.119279, 43.139524], [2.483275, 3.004847, 26.712844], [2.474, 3.012105, 34.931739], [2.471601, 3.004901, 43.134785], [1.248306, 1.662734, 29.08935], [1.250177, 1.659433, 37.307178], [1.240847, 1.670431, 45.519956], [4.151575, 1.24727, 28.446683], [4.156177, 1.249697, 36.662089], [4.148475, 1.244417, 44.901319], [1.659342, 4.569597, 29.079997], [1.657825, 4.565433, 37.307178], [1.673121, 4.585094, 45.483224], [4.567794, 4.154318, 28.443232], [4.563825, 4.155697, 36.662089], [4.568086, 4.155955, 44.858839], [5.444025, 5.69156, 22.591515], [5.382648, 5.709926, 30.821366], [5.38, 5.709025, 39.037528], [5.422003, 5.673882, 47.249181], [3.338031, 2.806269, 30.822605], [3.340002, 2.803025, 39.037528], [3.307294, 2.86863, 47.22992], [0.012528, -0.004593, 24.652003], [0.001001, 0.001565, 32.878845], [0.000748, 0.003316, 41.087922], [2.898426, 2.908178, 24.658747], [2.907001, 2.907565, 32.878845], [2.907152, 2.908169, 41.086343], [2.933584, 2.927502, -0.02422], [-0.000508, 0.004758, 28.766213], [0.001001, 0.001565, 36.984634], [0.006719, -0.003382, 45.189383], [2.909286, 2.908502, 28.767576], [2.907001, 2.907565, 36.984634], [2.899572, 2.913397, 45.183596], [2.941373, 5.645548, 26.69934], [2.942758, 5.644927, 34.931739], [2.942481, 5.647428, 43.144703], [5.781825, 2.741601, 26.704053], [5.777244, 2.738927, 34.931739], [5.777369, 2.738823, 43.139963], [2.890431, 0.130689, 22.592046], [2.870522, 0.169856, 30.819597], [2.871244, 0.170203, 39.037528], [2.886432, 0.170795, 47.241685], [0.037185, 3.076959, 30.821235], [0.036758, 3.076203, 39.037528], [0.024143, 3.05757, 47.27418]]}}, "run_times": ["r²SCAN relaxation of a strained layer in the DFT code, 4 runs (20 atoms): 45 to 74 s each on 16 vCPUs (AMD EPYC).", "r²SCAN bands and permittivity of a strained layer in the DFT code, 2 runs (20 atoms): 98 to 142 s each on 16 vCPUs (AMD EPYC, Intel Xeon).", "r²SCAN, HSE06, dielectric-dependent hybrid and spin–orbit levels of a strained layer in the DFT code, 2 runs (20 atoms): 235 to 833 s each on 16 vCPUs (Intel Xeon).", "r²SCAN relaxation of the superlattice (120 atoms): 324 s on 16 vCPUs (Intel Xeon)."]}